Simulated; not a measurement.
{"formula": "CaZrV2O8", "space_group": "I-4m2", "property": "point defect", "of": {"defect": "La on Ca's site"}, "method": {"name": "r²SCAN supercell at one k-point, searched from several starting structures in PBEsol, corrected for its size, and set against HSE06's band edges", "program": "VASP 6.6.1, with our DFT code for the band edges and the permittivity, and pydefect 0.10.1 for the correction"}, "notes": ["Charges from +1 to −1 were calculated, in a supercell of 72 atoms whose images lie 9.9 Å apart. There, at one mean-value k-point, away from Γ, VASP relaxed ten defect structures with PBEsol, and then, with r²SCAN, the best at each charge that the defect held. A relaxation stops, often at its first step in the second functional, once it is predicted to gain under 4 meV more in the first or 8 meV in the second, and that gain is counted. One that runs out of steps may have up to 50 meV left. The size correction (after Kumagai and Oba) uses a static permittivity of 13 to 21 by axis.", "Only the nearest neighbours are listed, so longer bonds may be left out. In such a compound of V, HSE06's gap may be too wide as well as too narrow, and the levels' depths err with it. The edges' error also passes into the formation energies of charged states, and of those with a shallow or localised carrier.", "The remaining notes are on the crystal's structure and ground state.", "In our tests on thirteen oxides of pentavalent V, the gap in r²SCAN was from 13% narrower than the measured one to 30% wider, and more often wider."], "caution": "Some of these results are doubtful; see the notes after them.", "values": {"host_band_gap_eV": 3.98, "stable_charges": [1, 0], "further_charges_may_be_stable": true, "transition_levels": [{"charges": "+1/0", "above_valence_band_eV": 3.52, "below_conduction_band_eV": 0.46, "kind": "electron localised at the defect"}], "formation_energy_with_fermi_level_at_valence_band_top_eV": {"+1": -2.32, "0": 1.2}, "formation_energy_with_fermi_level_in_mid_gap_eV": -0.33, "growth_for_these_energies": {"favours_the_defect": "most", "chemical_potentials_from_elements_at_0_K_eV": {"La": -7.95, "Ca": -5.91}, "in_equilibrium_with": ["solid ZrO₂ from the Materials Project", "solid V₉O₁₇", "solid V₆O₁₃ from the Materials Project", "solid LaVO₄ from the Materials Project"]}, "unpaired_electrons": {"+1": 0, "0": 1}, "capture_of_a_carrier": {"charge_before": 0, "captures": "hole", "zero_phonon_line_eV": 3.52, "relaxation_energy_eV": 0.96, "mean_phonon_energy_meV": 91, "huang_rhys_factor": 10.6, "classical_barrier_to_nonradiative_capture_eV": 1.71, "emission_peak_if_radiative_eV": 2.56, "emission_width_at_300_K_eV": 0.72}}, "structure": {"cell": {"a": 7.011, "c": 6.143}, "sites": [["Ca", "2a", 0, 0, 0], ["Zr", "2c", 0, 0.5, 0.25], ["V", "2b", 0, 0, 0.5], ["V", "2d", 0, 0.5, 0.75], ["O", "8i", 0.1964, 0, 0.6649], ["O", "8i", 0.3219, 0, 0.0612]], "relaxed_in": "r²SCAN", "starting_structure": "a calculated one from the Materials Project"}, "ground_state": {"method": "r²SCAN", "program": "our DFT code", "energy_above_hull_meV_per_atom": 0, "magnetic_order": "none"}, "notes_on_the_results": {"notes": ["Aligned by the mean electrostatic potential, HSE06's valence-band top lies 0.67 eV below r²SCAN's, and its conduction-band bottom 0.45 eV above r²SCAN's, whose gap is 2.86 eV with the supercell's settings. Unless it is said below, a deep level stays put while those edges move, so its depth changes by that edge's shift.", "At the level (+1/0) the electron is localised on a single V (one with 4 O neighbours). Its energy is taken from the orbital that it fills, in the distorted cell with that orbital empty, since r²SCAN would spread it out, and moves with the conduction-band bottom from r²SCAN to HSE06. It isn't known whether the defect can turn negative, since no starting structure put a second electron into the first one's distortion.", "At a charge of +1, it has 8 O at 2.34 to 2.51 Å, where Ca had 8 O at 2.29 to 2.48 Å. At a charge of 0 the defect has the localised electron. 72% of its orbital is on one V, with 12% in all on two O nearby. The V's 4 bonds to O, of 1.72 Å, lengthen by between 0.04 and 0.09 Å.", "At a charge of 0 the defect can capture a hole from the valence-band top, which frees 3.52 eV. The atoms then move, by 1.5 amu^½ Å in mass-weighted distance, and give 0.96 eV to phonons, so the emission peaks at 2.56 eV. Of that relaxation, 0.29 eV is the correction for the cell's size, mostly for the ions' polarisation beyond it. The motion and its forces are only those within the cell. By the forces that set off that motion, the phonons' mean energy is 91 meV, and so the Huang–Rhys factor is 11. That makes the band 0.70 eV wide at half its height in the cold, and 0.72 eV at 300 K. The two states' parabolas cross 1.7 eV up, which is the classical barrier to capture without light. Any error in HSE06's gap passes into these energies. Stiff modes rule the phonons' mean energy, so the Huang–Rhys factor is a lower bound. The hole is taken from its band's edge, though by this method it first traps itself in this crystal, by 0.35 eV, which would lower the zero-phonon line by as much. In our tests in GaN, this method's emission peaks were 0.15 to 0.9 eV too low.", "Where La has a partly filled d or f shell, its levels are less sure, since r²SCAN misplaces such a shell. At a charge of −1 the extra electrons spread widely from each of the search's usual starting structures that settled in PBEsol, whose conduction band lies too low. So four distorted starting structures were relaxed again at a k-point where that band lies 0.28 eV higher. None gave a settled structure with those electrons localised in the gap. A DX centre isn't ruled out.", "O₂ is taken as no richer than at 1000 K and 1 bar, and all else is at 0 K. With the Fermi level less than 2.32 eV above the valence-band top its energy is below zero, so it would form until it had pushed the Fermi level back."], "on_the_method": {"known_error": "Twenty donors' levels were 0.15 eV from measured ones on average, but the seven deeper than 0.1 eV were 0.4 off and the worst 1.4; formation energies were 0.5 eV off for Schottky and Frenkel pairs, nearly all in halides, and a like calculation of neutral oxygen vacancies was 0.8 eV off."}}, "run_times": {"this_property": ["Our DFT code, r²SCAN single point (12 atoms, 4×4×4 k-mesh): 4 s on 4 vCPUs (AMD EPYC 9R45).", "Our DFT code, HSE06 single point with band energies (12 atoms, 4×4×4 k-mesh, bands at 1 k-point): 28 s on 16 vCPUs (AMD EPYC).", "Our DFT code, r²SCAN single point with band energies (12 atoms, 5×5×5 k-mesh, bands at 4 k-points): 8 s on 4 vCPUs (AMD EPYC).", "Our DFT code, r²SCAN DFPT Γ-point phonons, permittivity and Born charges with their ground state (12 atoms, 5×5×5 k-mesh, further k-points of its own for the field's response): 1.8 min on 4 vCPUs (Intel Xeon Platinum 8488C).", "pydefect, finite-size charge corrections, 12 runs: 2 to 3 s each on 4 vCPUs, summing to 27 s.", "Its runs, timed or not, include those on the perfect crystal, and any on an element, but not those behind its hull of competing phases."]}}